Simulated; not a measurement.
{"formula": "AgP3Se6", "space_group": "C2", "property": "dielectric response", "method": {"name": "r²SCAN perturbation theory for the field, and r²SCAN+rVV10 finite displacements for the vibrations, at 0 K", "program": "dft", "known_error": "In our tests against measurements, in r²SCAN, electronic permittivities over 5, in transition metals' compounds, were typically 16% too high (12 crystals), and static ones over 40 were from 6 to 130% too high, the largest worst (8, mostly measured at room temperature)."}, "notes": ["In our tests on crystals that have gaps under 1.5 eV and no Pb or Bi, the electronic permittivity was up to 40% off.", "The indices and the reflectance, at normal incidence, hold well below the gap and above the vibrations, and the polarisability is by Clausius and Mossotti's relation. A single permittivity is a mean over directions, and the single index and the reflectance follow from the mean electronic permittivity. The principal indices are listed lowest first, and the birefringence is their spread.", "Tensors have x along a and y in the plane of a and b, and a Born tensor is that of the atom at its site's listed position, with a row for each direction of the field. An element's sites are numbered in the structure's order.", "The listed frequencies are harmonic, at Γ and transverse, with each degenerate set given once. Stability away from Γ wasn't calculated.", "The static permittivity is for a cell that keeps its shape, so it leaves out any part from a piezoelectric strain.", "The remaining notes are on the crystal's structure and ground state.", "r²SCAN+rVV10 puts Cu's and Ag's filled d levels too high, so such a compound's gap is typically 0.6 to 1.1 eV too narrow, and can close."], "caution": "Some of these results are doubtful; see the notes after them.", "values": {"static_permittivity": 41.1, "electronic_permittivity": 10.1, "ionic_permittivity": 31.0, "refractive_index": 3.17, "principal_refractive_indices": [2.526, 3.402, 3.505], "birefringence": 0.979, "reflectance_below_the_gap": 0.271, "electronic_polarisability_Å3_per_formula_unit": 42.9, "static_permittivity_tensor": [[83.9, 0, -8.48], [0, 30.6, 0], [-8.48, 0, 8.83]], "electronic_permittivity_tensor": [[12.3, 0, -0.12], [0, 11.6, 0], [-0.12, 0, 6.38]], "born_charges_e": [{"site": "Ag", "mean": 1.43, "tensor": [[1.84, 0, -0.04], [0, 1.85, 0], [-0.1, 0, 0.6]]}, {"site": "P1", "mean": 4.26, "tensor": [[5.17, 0, -0.5], [0, 5.1, 0], [-0.4, 0, 2.52]]}, {"site": "P2", "mean": 2.12, "tensor": [[3.04, 1.63, 0.47], [-1.45, 3.27, -0.76], [0.17, -0.5, 0.06]]}, {"site": "Se1", "mean": -1.84, "tensor": [[-1.37, -0.08, -0.46], [0.64, -3.52, -0.06], [-0.12, -0.09, -0.63]]}, {"site": "Se2", "mean": -1.74, "tensor": [[-3.09, 0.84, 1.04], [-0.18, -1.61, 0], [0.55, -0.05, -0.53]]}, {"site": "Se3", "mean": -1.39, "tensor": [[-2.08, 0.44, -0.77], [1.08, -1.62, 1.11], [-0.35, 0.39, -0.45]]}], "infrared_active_frequencies_cm-1": [19, 32, 57, 65, 69, 88, 94, 95, 98, 104, 130, 131, 137, 145, 146, 149, 160, 189, 209, 223, 226, 328, 404, 413, 439, 447, 487], "permittivity_that_each_adds": [12.1, 5.99, 3.43, 0.14, 0.32, 1.9, 0.61, 0.55, 1.24, 0.04, 0.17, 0.01, 0.3, 0.27, 0.01, 0.02, 0.02, 1.48, 0.25, 1.27, 0.34, 0.06, 0.22, 0.0, 0.18, 0.01, 0.09], "other_optical_frequencies_cm-1": [], "highest_polar_longitudinal_frequency_cm-1": 495}, "structure": {"cell": {"a": 6.254, "b": 11.385, "c": 6.98, "beta": 105.9}, "sites": [["Ag", "2a", 0, 0, 0], ["P", "2a", 0, 0.3367, 0], ["P", "4c", 0.0501, 0.6828, 0.1655], ["Se", "4c", 0.2197, 0.5225, 0.2793], ["Se", "4c", 0.2402, 0.341, 0.747], ["Se", "4c", 0.224, 0.1976, 0.2397]], "relaxed_in": "r²SCAN+rVV10", "starting_structure": "a calculated one, made by putting other elements into a structure from the Materials Project or the Crystallography Open Database and relaxing it with the learned potential PET-OMat"}, "ground_state": {"method": "r²SCAN+rVV10", "program": "dft", "energy_above_hull_meV_per_atom": 13, "magnetic_order": "none"}, "notes_on_the_results": {"notes": ["Light that passes straight through the layers has indices of 3.402 and 3.504, which differ by 0.102. The least direct gap is only 1.33 eV in r²SCAN+rVV10, whose gaps are usually too narrow, so the electronic permittivity and the figures that grow with it may be too large. In our tests r²SCAN's ε∞ was 7% above measurement in GaAs, but 29% in Cu₂O, whose band edge has d states.", "For a field straight across the layers the static permittivity is 8.83. Of the 31.0 that the ions add to the mean permittivity, 12.1 comes from the vibration at 19 cm⁻¹ (kinetic energy 77% Ag and 20% Se), 5.99 from that at 32 cm⁻¹ (50% Se and 46% Ag) and 3.43 from that at 57 cm⁻¹ (77% Se and 22% Ag). The polar vibrations' mean frequency, weighted by what each adds and taken over inverse squares, is 27 cm⁻¹.", "The lowest optical vibration's kinetic energy is 77% Ag and 20% Se, and the highest one's 93% P.", "The lowest frequency is too near zero to tell whether the crystal would distort, since for such a vibration a real one under 20 cm⁻¹ can't be told from an imaginary one.", "The remaining notes are on the crystal's structure and ground state.", "The crystal's relaxation moved far from the starting structure."]}, "run_times": {"this_property": ["r²SCAN+rVV10 finite-difference Γ-point phonons with their ground state, 2 runs (10 atoms): 3.0 min (100 k-points) and 8.5 min (448 k-points) on 16 vCPUs (AMD EPYC).", "r²SCAN DFPT permittivity and Born charges with their ground state (10 atoms, 100 k-points, further k-points of its own for the field's response): 56 s on 16 vCPUs (Intel Xeon).", "Together these used 3.3 vCPU-hours."]}}